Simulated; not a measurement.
{"formula": "ScNiSi3", "space_group": "Cmmm", "property": "plasma frequency and Fermi velocity", "method": {"name": "r²SCAN", "program": "The DFT code and BoltzTraP2 26.3.1", "known_error": "In our tests on 28 metals, its plasma frequencies missed the measured ones by 13% in the median and were mostly too high, most of all in the magnets Fe and FeSn, at 1.7 and 2.6 times the measured."}, "notes": ["BoltzTraP2 interpolated the bands from 624 irreducible k-points. The sums over the Fermi surface are at 300 K, without spin–orbit coupling. The plasma frequency is Drude's, unscreened. All electrons are taken to have one mean free path λ, which isn't calculated. Correlations that make electrons heavier are left out."], "structure": {"cell": {"a": 3.84, "b": 20.582, "c": 3.816}, "sites": [["Sc", "4i", 0, 0.1697, 0], ["Ni", "4j", 0, 0.3877, 0.5], ["Si", "4i", 0, 0.443, 0], ["Si", "4j", 0, 0.0573, 0.5], ["Si", "4j", 0, 0.2817, 0.5]], "relaxed_in": "r²SCAN", "starting_structure": "a calculated one from the Materials Project"}, "values": {"plasma_frequency_eV": 4.13, "rms_fermi_velocity_1e5_m_per_s": 6.27, "resistivity_times_mean_free_path_1e-16_ohm_m2": 19.4, "lowest_plasma_frequency_eV": 2.61, "highest_plasma_frequency_eV": 4.75, "resistivity_times_mean_free_path_along_best_axis_1e-16_ohm_m2": 15.1, "resistivity_times_mean_free_path_along_worst_axis_1e-16_ohm_m2": 45.2}, "ground_state": {"method": "r²SCAN", "program": "dft", "energy_above_hull_meV_per_atom": 0, "magnetic_order": "none"}, "notes_on_the_results": {"notes": ["The plasma frequency is 4.75 eV along a, 4.65 along c and 2.61 along b, with a root mean square of 4.13.", "The resistivity times λ is 15.1 × 10⁻¹⁶ Ω m² along a, 15.2 along c and 45.2 along b, with a harmonic mean of 19.4."]}, "run_times": {"this_property": ["r²SCAN single point with band energies, 5 runs (10 atoms, 280 k-points): from 5 s (bands at 265 k-points) to 11 s (bands at 320 k-points) on 16 vCPUs, summing to 40 s.", "BoltzTraP2, band interpolation and Boltzmann transport, 3 runs (10 atoms, 5 bands): from 4 s (108 irreducible k-points) to 5 s (624 irreducible k-points) on 4 vCPUs, summing to 14 s.", "Together these used 12 vCPU-minutes."]}}